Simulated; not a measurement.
{"formula": "Ba(N3)2", "space_group": "P2_1/m", "property": "point defect", "of": {"defect": "S on N's site", "site": ["N", "2e", 0.7752, 0.25, 0.5813]}, "method": {"name": "r²SCAN supercell at one k-point, searched from several starting structures in PBEsol, relaxed in VASP, given its energies by single points in our DFT code, corrected for its size, and set against HSE06's band edges", "program": "VASP 6.6.1 for the supercells' structures, with our DFT code for their energies, our DFT code for the band edges and the permittivity, and pydefect 0.10.1 for the correction", "known_error": "Twenty donors' levels were 0.15 eV from measured ones on average, but the seven deeper than 0.1 eV were 0.4 off and the worst 1.4; formation energies were 0.5 eV off for Schottky and Frenkel pairs, nearly all in halides, and a like calculation of neutral oxygen vacancies was 0.8 eV off. All those tests but the oxygen vacancies' had VASP's energies for the supercells, and not our DFT code's. The cells weren't relaxed again in our DFT code, which would usually change the energies only slightly. A capture's relaxation and emission peak are more sensitive to that."}, "notes": ["The remaining notes are on the crystal's structure and ground state.", "r²SCAN makes azides too stable beside N₂. So an azide can seem stable though the real one would release energy by giving off N₂.", "The gap in r²SCAN is typically 20 to 30% too narrow, by our tests."], "caution": "Some of these results are doubtful; see the notes after them.", "structure": {"cell": {"a": 5.451, "b": 4.389, "c": 9.632, "beta": 99.26}, "sites": [["Ba", "2e", 0.1723, 0.25, 0.2174], ["N", "2e", 0.1384, 0.25, 0.9033], ["N", "2e", 0.3506, 0.25, 0.8923], ["N", "2e", 0.5613, 0.25, 0.8838], ["N", "2e", 0.709, 0.25, 0.3342], ["N", "2e", 0.7423, 0.25, 0.4576], ["N", "2e", 0.7752, 0.25, 0.5813]], "relaxed_in": "r²SCAN", "starting_structure": "a measured one from the Crystallography Open Database"}, "values": {"host_band_gap_eV": 5.09, "stable_charges": [1, 0, -1], "further_charges_may_be_stable": true, "transition_levels": [{"charges": "+1/0", "above_valence_band_eV": 2.06, "below_conduction_band_eV": 3.03}, {"charges": "0/-1", "above_valence_band_eV": 2.59, "below_conduction_band_eV": 2.51}], "formation_energy_with_fermi_level_at_valence_band_top_eV": {"+1": 1.47, "0": 3.54, "-1": 6.12}, "formation_energy_with_fermi_level_in_mid_gap_eV": 3.54, "growth_for_these_energies": {"chemical_potentials_from_elements_at_0_K_eV": {"S": -2.81, "N": 0.0}, "in_equilibrium_with": ["the phases into which the crystal would decompose, in its place", "solid BaN₂ from the Materials Project", "solid BaS from the Materials Project"]}, "unpaired_electrons": {"+1": 0, "0": 1, "-1": 0}, "capture_of_a_carrier": {"charge_before": -1, "captures": "hole", "zero_phonon_line_eV": 2.59, "relaxation_energy_eV": 0.96, "mean_phonon_energy_meV": 68, "huang_rhys_factor": null, "classical_barrier_to_nonradiative_capture_eV": 0.69, "emission_peak_if_radiative_eV": 1.63, "emission_width_at_300_K_eV": 0.65}}, "ground_state": {"method": "r²SCAN", "program": "our DFT code", "energy_above_hull_meV_per_atom": 65, "magnetic_order": "none"}, "notes_on_the_results": {"notes": ["Charges from +1 to −3 were calculated, in a supercell of 56 atoms whose images lie 10.3 Å apart. There, at one mean-value k-point, away from Γ, VASP relaxed 20 defect structures with PBEsol, and then, with r²SCAN, the best at each charge that the defect held. A relaxation stops, often at its first step in the second functional, once it is predicted to gain under 4 meV more in the first or 8 meV in the second, and that gain is counted. One that runs out of steps may have up to 50 meV left. The size correction (after Kumagai and Oba) uses a static permittivity of 5.3 to 8.1 by axis. Of three sites it is on the one that is lowest at a charge of +1, by 0.28 and 2.01 eV in PBEsol. Its other charges were started only there, and on another site its levels may differ. Of the six sites that N has, only three were calculated.", "Aligned by the mean electrostatic potential, HSE06's valence-band top lies 0.48 eV below r²SCAN's, and its conduction-band bottom 0.34 eV above r²SCAN's, whose gap is 4.27 eV with the supercell's settings. Unless it is said below, a deep level stays put while those edges move, so its depth changes by that edge's shift.", "The formation energies and levels are from single points in our DFT code with r²SCAN, at the same k-point, on the structures that VASP relaxed: the perfect cell's and the defect's at charges of +1, 0, −1, −2 and −3. The elements' energies are our DFT code's too, as the chemical potentials are. The structures, the spins, the orbitals that decide which states count and the relaxation that follows a capture are VASP's. So are r²SCAN's own gap and band edges above, and the energy by which the perfect crystal traps a carrier, which therefore compares only roughly with the energies here.", "At a charge of +1, it has 1 N at 1.55 Å, where N had 1 N at 1.18 Å, and lies 0.8 Å off the site. At a charge of 0, with one unpaired electron and 92% of the atoms' spin on two N and one S, it has 1 N at 1.73 Å, where N had 1 N at 1.18 Å, and lies 0.7 Å off the site. At a charge of −1, it has 1 N at 2.34 Å, where N had 1 N at 1.18 Å, and lies 0.8 Å off the site, and one N atom has moved 1.1 Å away from the defect's site. At a charge of −3, it has 1 N at 2.15 Å, where N had 1 N at 1.18 Å, and lies 0.7 Å off the site, and one N atom has moved 0.9 Å away from the defect's site.", "By these energies the crystal can't form from N₂ at 1000 K and 1 bar (−1.03 eV for N), so, of the growths that its competing phases allow, the one that needs the least of that gas is taken, whether or not it is the best. These energies put the crystal 56 meV per atom above its competing phases of other formulas, so it is taken as level with them, which narrows the chemical potentials' range or fixes them.", "At a charge of −1 the defect can capture a hole from the valence-band top, which frees 2.59 eV. The atoms then move, by 6.7 amu^½ Å in mass-weighted distance, and give 0.96 eV to phonons, so the emission peaks at 1.63 eV. Of that relaxation, 0.40 eV is the correction for the cell's size, mostly for the ions' polarisation beyond it. The motion and its forces are only those within the cell. By the forces that set off that motion, the phonons' mean energy is 68 meV, and so the Huang–Rhys factor is 14. That makes the band 0.60 eV wide at half its height in the cold, and 0.65 eV at 300 K. The two states' parabolas cross 0.69 eV up, which is the classical barrier to capture without light. Any error in HSE06's gap passes into these energies. Stiff modes rule the phonons' mean energy, and far softer ones the atoms' motion, so that Huang–Rhys factor can't be trusted. The hole is taken from its band's edge, though by this method it first traps itself in this crystal, by 0.73 eV, which would lower the zero-phonon line by as much. In our tests in GaN, this method's emission peaks were 0.15 to 0.9 eV too low.", "At a charge of −3, but for the move of the conduction-band bottom to HSE06's, electrons are bound hardly more deeply than in the perfect crystal, if at all, and may lie on the host. So that charge isn't counted. Whether a charge more negative than −1 is stable isn't known, since that turns on an energy that this method can't give.", "No growth is in equilibrium with so unstable a crystal. Its own atoms' chemical potentials are on average 0.06 eV higher than those that are used, and one element's may be many times that, which would shift the formation energies, but not the levels. The supercell's shape and volume were held, and the strain around this S reaches its images, so the formation energies may be too high or too low.", "Only the nearest neighbours are listed, so longer bonds may be left out. HSE06 often makes so wide a gap too narrow, by a few tenths of an eV or, in the widest, by over 2 eV, so levels may lie further from one edge or both than is given, and one just inside the true gap may be missed. The edges' error also passes into the formation energies of charged states, and of those with a shallow or localised carrier.", "At one or more charges, the potentials at the distant atoms, on which the correction for the supercell's size is aligned, disagree among themselves. So that correction is unusually uncertain there, and the values that it's likeliest to spoil aren't given."]}, "run_times": {"this_property": ["Our DFT code, r²SCAN single point (14 atoms, 48 k-points): 8 s on 4 vCPUs (AMD EPYC).", "Our DFT code, HSE06 single point with band energies (14 atoms, 24 k-points, bands at 1 k-point): 43 s on 16 vCPUs (AMD EPYC).", "Our DFT code, r²SCAN single point with band energies (14 atoms, 105 k-points, bands at 4 k-points): 11 s on 4 vCPUs (AMD EPYC).", "Our DFT code, r²SCAN DFPT Γ-point phonons, permittivity and Born charges with their ground state (14 atoms, 48 k-points, further k-points of its own for the field's response): 17 s on 16 vCPUs (AMD EPYC).", "pydefect, finite-size charge corrections, 23 runs: 2 to 3 s each on 4 vCPUs, summing to 55 s.", "Our DFT code, r²SCAN single point, 6 runs (56 atoms, 1 k-point): from 18 s to 49 s (spin-polarised) on 4 vCPUs (Intel Xeon), summing to 2.8 min.", "Its runs, timed or not, include those on the perfect crystal, and any on an element, but not those behind its hull of competing phases."]}}